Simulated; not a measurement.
{"formula": "Tl3Bi2SbSe6", "space_group": "C2/m", "property": "Mössbauer parameters", "of": {"nucleus": "121Sb"}, "method": {"name": "r²SCAN+rVV10", "program": "dft", "known_error": "In our tests its isomer shifts missed 16 measured ones by 0.5 mm/s on average, and its quadrupole couplings missed 83 measured ones of various elements, three of them Sb's, by 10% in the median."}, "notes": ["The parameters are for atoms at rest. Velocities are for the γ ray of 37.13 keV. The coupling is eQVzz, for the ground level's tabulated quadrupole moment Q of −543 mb (Stone, IAEA, INDC(NDS)-0833, 2021).", "The isomer shift is against InSb, from the density at the nucleus by a straight line that is fitted to the measured shifts of 16 sites. In our tests that line put InSb itself at +0.47 mm/s, and not at zero. How well it ranks similar crystals hasn't been tested.", "Spin–orbit coupling is left out, which can move the gradients at and beside Tl, Bi and Sb. In our tests it moved some heavy elements' by next to nothing, and Bi's in Bi₂Se₃ by over half.", "The remaining notes are on the crystal's structure and ground state.", "The ground state's two gaps alone don't show whether spin–orbit coupling has inverted the bands.", "Without spin–orbit coupling, the gap in r²SCAN+rVV10 of a compound of Pb, Bi or Po can be far wider than the real one, as it is in PbTe and Bi₂Te₃."], "values": {"sites": {"Sb": {"isomer_shift_mm_per_s": -7.91, "quadrupole_coupling_mm_per_s": 0.16, "Vzz_1e21_V_per_m2": -0.37, "asymmetry": 0.7, "Vzz_axis": "at 48° to its shortest bond (to Se)"}}}, "structure": {"cell": {"a": 7.31, "b": 12.656, "c": 7.915, "beta": 107.92}, "sites": [["Tl", "2a", 0, 0, 0], ["Tl", "4g", 0, 0.3308, 0], ["Bi", "4h", 0, 0.1664, 0.5], ["Sb", "2d", 0, 0.5, 0.5], ["Se", "4i", 0.2456, 0, 0.7187], ["Se", "8j", 0.2358, 0.3362, 0.7164]], "relaxed_in": "r²SCAN+rVV10", "starting_structure": "a calculated one from the Alexandria database"}, "ground_state": {"method": "r²SCAN+rVV10", "program": "dft", "energy_above_hull_meV_per_atom": 2, "magnetic_order": "none"}, "notes_on_the_results": {"notes": ["By Löwdin's projections, Sb's valence shell holds 1.95 s and 2.41 p electrons, of which the p orbital along the axis of Vzz holds 0.80 electrons, and the two across it 0.81 each on average. These counts move charge from anions to cations, so they compare only between sites with like neighbours, and to about 0.03 electron. In our tests an imbalance of under 0.2 electron followed the gradient poorly. In a few test crystals an s electron was worth about −19 mm/s of shift, and a p electron +1."]}, "run_times": {"this_property": ["r²SCAN+rVV10 single point with electric field gradients (12 atoms, 5×5×5 k-mesh): 8 s on 16 vCPUs (AMD EPYC).", "r²SCAN+rVV10 single point (12 atoms, 5×5×5 k-mesh): 15 s on 16 vCPUs (AMD EPYC).", "Together these used 6.1 vCPU-minutes."]}}